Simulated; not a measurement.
{"formula": "Ti5VZn4", "space_group": "P4/mmm", "property": "magnetic moments under pressure", "method": {"name": "r²SCAN, from cells of slightly less and more volume with the shape and atoms relaxed, at 0 K", "program": "dft", "known_error": "In our tests of r²SCAN on three strongly magnetic metals, the net moment's fall with pressure was within 12% of the measured one in two of them, but three times too small in YFe₂, and in 29 crystals whose d ln m/d ln V was 1 or more, another meta-GGA found no magnetic order in half, and typically differed by a factor of two in the rest."}, "notes": ["The remaining notes are on the crystal's structure and ground state.", "r²SCAN can give a metal moments that are too large, or that the real one lacks, and can choose the wrong order."], "structure": {"cell": {"a": 3.136, "c": 15.666}, "sites": [["Ti", "1a", 0, 0, 0], ["Ti", "2g", 0, 0, 0.1984], ["Ti", "2g", 0, 0, 0.3988], ["V", "1d", 0.5, 0.5, 0.5], ["Zn", "2h", 0.5, 0.5, 0.0989], ["Zn", "2h", 0.5, 0.5, 0.2988]], "relaxed_in": "r²SCAN", "starting_structure": "a calculated one from the Alexandria database"}, "values": {"log_moment_slope_with_log_volume": 1.53, "hydrostatic_bulk_modulus_GPa": 124}, "ground_state": {"method": "r²SCAN", "program": "dft", "energy_above_hull_meV_per_atom": 16, "magnetic_order": "antiferromagnetic"}, "notes_on_the_results": {"notes": ["With 2% less and more volume (steps of 0.02 in ln V), and the shape and atoms relaxed, in the same magnetic order, the pressure changes by +2.58 and −2.38 GPa, which is a bulk modulus of 124 GPa. Each 1% of volume changes a by 0.33% and c by 0.34%.", "The integral of the spin density's size, which is 0.29 μB per atom, changes by −3.14% when squeezed and by +2.97% when stretched, so d ln m/d ln V is 1.53.", "The remaining notes are on the crystal's structure and ground state.", "Against the structure on which the magnetic orders were first compared, the lowest one's relaxation shifts atoms by up to 0.07 Å."]}, "run_times": {"this_property": ["r²SCAN relaxation in a fixed cell, 7 runs (20 atoms, 288 k-points, spin-polarised): from 37 s (1 step) to 96 s (3 steps) on 16 vCPUs, summing to 7.2 min."]}}